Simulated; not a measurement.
{"formula": "Pd8In2Te", "space_group": "P4/mmm", "property": "optical response and colour of a metal", "method": {"name": "r²SCAN", "program": "dft", "known_error": "In our tests on 21 metals, its reflectance near 633 nm missed the measured one by 4 percentage points in the median, but by 19 to 28 in copper, TiN and AuAl₂, and in an earlier test by 38 in VN."}, "notes": ["The spectrum is that of independent particles, without local fields or spin–orbit coupling. The free electrons' damping isn't calculated, but taken as 0.1 eV. The transitions between bands are smeared by 0.1 eV, and their lifetimes, which would smooth peaks and dips, are left out.", "A reflectance is a flat surface's at normal incidence, and the colour is that of its mirror reflection in daylight. They and ε are means over polarisations. The film is free-standing and has that mean ε, and the sunlight is AM1.5G. The sphere is far smaller than the wavelength, and a value for a range is a mean over photon energy.", "The lowest plasmon is taken as the first energy at which ε₁ rises through zero with an ε₂ under 2, or under 5 if that zero is sharp."], "structure": {"cell": {"a": 4.056, "c": 11.309}, "sites": [["Pd", "2e", 0, 0.5, 0.5], ["Pd", "2g", 0, 0, 0.3267], ["Pd", "4i", 0, 0.5, 0.1535], ["In", "2h", 0.5, 0.5, 0.3293], ["Te", "1a", 0, 0, 0]], "relaxed_in": "r²SCAN", "starting_structure": "a calculated one, made by putting other elements into a structure from the Materials Project or the Crystallography Open Database and relaxing it with the learned potential PET-OMat"}, "values": {"unscreened_plasma_energy_of_free_electrons_eV": 3.12, "least_unscreened_plasma_energy_over_polarisations_eV": 3.04, "polarisation_of_plasmon_and_onset": "none, as they are those of the mean ε", "lowest_plasmon_eV": null, "interband_onset_eV": null, "reflectance_percent": {"450 nm": 60, "550 nm": 66, "633 nm": 70, "650 nm": 70}, "permittivity_at_633_nm": {"ε1": -15, "ε2": 22}, "interband_ε2": {"0.5 eV": 34, "0.75 eV": 61, "1 eV": 62, "1.25 eV": 63, "1.5 eV": 43, "2 eV": 21, "3 eV": 9.0, "5 eV": 5.1}, "plasmonic_quality_−ε1/ε2_at_633_nm": 0.66, "colour_CIELAB": {"L*": 85, "a*": 1, "b*": 6, "C*": 6}, "sunlight_absorbed_by_an_opaque_piece_percent": 33, "daylight_through_a_10_nm_film_percent": 24, "width_of_hyperbolic_range_eV": 0.0, "absorption_of_a_small_sphere_in_water_um2_per_um3": {"400 to 700 nm": 18, "700 to 1350 nm": 2.9}, "mean_interband_ε2_from_800_to_2500_nm": 55}, "ground_state": {"method": "r²SCAN", "program": "dft", "energy_above_hull_meV_per_atom": 0, "magnetic_order": "none"}, "notes_on_the_results": {"notes": ["The free electrons' plasma energy is 3.12 eV (3.0 across c and 3.3 along c). The mean ε₁ first rises through zero at 0.40 eV, but with an ε₂ of 43 that is too damped to count as a plasmon. The mean ε has no plasmon up to 24 eV.", "Up to 8 eV, the mean ε₂ of the transitions between bands has a local peak of 64 at 0.9 eV. It is already over 1 at 0.3 eV, the lowest energy that is looked at, so no onset is given.", "At 633 nm, depending on the polarisation, it reflects 68% across c and 74% along c, a contrast of 6 points.", "The absorption of a small sphere of it in water has no strong, clear peak between 0.5 and 5 eV, but rises to 74 μm² per μm³ by 5 eV. The sphere's plasmon needs ε₁ near −3.5 and a small ε₂.", "From 7.40 eV to 8 eV, the highest that is looked at, ε₁ is negative for one polarisation and positive for another, and that is the widest of several such stretches. But to count as hyperbolic it has to be larger in size than ε₂ in both, and no such range is 0.05 eV wide. Within that stretch it comes nearest at 7.80 eV, where ε is 0.35 + 3.4i across c and −0.46 + 3.6i along c."]}, "run_times": {"this_property": ["r²SCAN single point with independent-particle optics (11 atoms, 324 k-points, 162-point k-mesh for the optics, 190 bands, k·p interpolation between the k-points): 2.6 min on 4 vCPUs (AMD EPYC)."]}}